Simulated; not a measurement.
{"formula": "Bi2TeSCl2", "space_group": "P3m1", "property": "spin–orbit splittings at the band edges", "method": {"name": "r²SCAN with spin–orbit coupling", "program": "dft", "known_error": "In our tests on 11 semiconductors with no atom heavier than tellurium, r²SCAN's split-off energies were typically 5% under the measured ones (in Carrier and Wei, arXiv:cond-mat/0403409), while its gaps are usually too narrow, and its spin splittings have had only one test against measurement (Sakano et al., arXiv:1205.3005)."}, "notes": ["The bands, and so the gap, were made self-consistent with spin–orbit coupling, with no atom moved.", "The remaining notes are on the crystal's structure and ground state.", "The ground state's two gaps alone don't show whether spin–orbit coupling has inverted the bands.", "Without spin–orbit coupling, the gap in r²SCAN+rVV10 of a compound of Pb, Bi or Po can be far wider than the real one, as it is in PbTe and Bi₂Te₃.", "With spin–orbit coupling a gap in r²SCAN+rVV10 is usually too narrow, unless the bands are inverted, so it needn't be nearer the real one than the gap without."], "caution": "Some of these results are doubtful; see the notes after them.", "values": {"r²SCAN_gap_without_the_coupling_eV": 1.26, "r²SCAN_gap_with_the_coupling_eV": 0.42, "valence_spin_splitting_meV": 76, "valence_spin_splitting_coefficient_α_eV_Å": "under 0.05", "conduction_spin_splitting_meV": 270, "conduction_spin_splitting_coefficient_α_eV_Å": 1.7}, "structure": {"cell": {"a": 4.14, "c": 12.312}, "sites": [["Bi", "1a", 0, 0, 0], ["Bi", "1b", "1/3", "2/3", 0.4677], ["Te", "1a", 0, 0, 0.6142], ["S", "1b", "1/3", "2/3", 0.1084], ["Cl", "1c", "2/3", "1/3", 0.329], ["Cl", "1c", "2/3", "1/3", 0.8596]], "relaxed_in": "r²SCAN+rVV10", "starting_structure": "a calculated one from the Open Quantum Materials Database"}, "ground_state": {"method": "r²SCAN+rVV10", "program": "dft", "energy_above_hull_meV_per_atom": 39, "magnetic_order": "none"}, "notes_on_the_results": {"notes": ["In so narrow a gap the coupling may have inverted the bands, which this calculation doesn't check.", "Without the coupling, neither edge is a threefold level that lies clear of the other bands, so no split-off energy is given.", "Spins at the valence edge: the band's two branches lie 76 meV apart. The edge lies 0.105 Å⁻¹ from Γ, where time reversal makes them meet, and 2.4 meV higher than the band there. Near Γ they have no splitting that is linear in k, or one with a coefficient under 0.05 eV Å.", "Spins at the conduction edge: the band's two branches lie 268 meV apart. The edge lies 0.084 Å⁻¹ from Γ, where time reversal makes them meet, and 86 meV lower than the band there. Near Γ they part by 2αk, with a linear coefficient α of 1.72 eV Å across [0 0 1] and next to nothing along it. The spins circle round the point at right angles to k, in Rashba's pattern. Their component along any one axis makes up at most 50% of their squared length, with each direction of k weighted by its splitting squared. Rashba's pattern makes up 100% of the spins' squared length, with the same weights."]}, "run_times": {"this_property": ["r²SCAN single point, 2 runs (6 atoms): 6 s (72 k-points) and 13 s (225 k-points) on 4 vCPUs (Intel Xeon).", "r²SCAN single point with band energies, 4 runs (6 atoms, 72 k-points): from 6 s (bands at 21 k-points) to 13 s (bands at 58 k-points) on 4 vCPUs (Intel Xeon), summing to 34 s.", "r²SCAN+SOC single point with band energies (6 atoms, 72 k-points, with a search for the band edges over many further k-points): 21 s on 16 vCPUs (Intel Xeon).", "Together these used 9.1 vCPU-minutes."]}}